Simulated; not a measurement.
{"material": "amorphous Si₅₁La₃₆Al₁₃ oxide", "nominal_atomic_percent": {"Al": 4.72, "La": 13.07, "O": 63.7, "Si": 18.51}, "how_its_cells_were_made": "The learned potential PET-MAD-S 1.6 cooled 6 melts of about 101 atoms (starting temperature 3900 to 4200 K) at 85 to 93 K/ps, with its pressure corrected to DFT's, to 45% of their starting temperature, and then to 300 K in a few ps. VASP, in r²SCAN+rVV10 without spin, then relaxed each glass's atoms and volume at 0 K. Springs kept the hot anions from pairing. So fast a quench leaves more disorder than a real glass has, and the composition may really crystallise or unmix.", "cell": "Number 6 of 6. One cell's values scatter about the glass's.", "atoms_in_the_cell": {"Al": 5, "La": 13, "O": 65, "Si": 19}, "structure": {"method": "A learned potential's quench, last relaxed in r²SCAN+rVV10 by our DFT code.", "cubic_cell_side_angstrom": 11.287, "positions_angstrom": {"Al": [[7.36, 11.02, 4.15], [8.85, 8.46, 3.78], [5.31, 11.19, 10.35], [7.1, 2.78, 4.71], [0.53, 8.69, 4.21]], "La": [[10.37, 11.18, 9.7], [5.83, 8.36, 1.58], [2.56, 7.95, 6.44], [3.98, 3.14, 2.76], [2.16, 4.49, 7.96], [6.93, 1.15, 7.72], [10.22, 0.91, 3.74], [1.8, 2.03, 10.94], [2.18, 0.22, 6.48], [8.59, 4.75, 7.35], [9.55, 9.16, 6.84], [8.72, 5.05, 2.67], [5.49, 8.3, 8.71]], "O": [[3.2, 9.69, 8.08], [2.95, 2.11, 4.72], [6.77, 7.97, 10.55], [2.25, 9.08, 1.45], [11.08, 2.89, 5.06], [8.54, 3.81, 0.24], [5.71, 1.55, 9.94], [8.36, 1.24, 0.12], [2.18, 6.73, 0.06], [5.34, 8.31, 5.64], [1.84, 9.1, 10.23], [3.64, 10.12, 5.2], [3.61, 3.13, 9.5], [7.53, 7.42, 4.31], [9.19, 7.41, 11.15], [0.75, 9.27, 5.86], [4.26, 7.19, 2.62], [6.35, 10.82, 5.75], [9.47, 4.94, 5.13], [10.03, 2.93, 7.49], [8.86, 11.01, 8.09], [6.18, 5.8, 5.84], [8.84, 10.09, 0.13], [0.01, 4.8, 3.43], [11.02, 0.65, 6.12], [7.09, 3.9, 3.38], [1.43, 4.4, 10.21], [0.76, 0.04, 0.77], [5.91, 9.96, 3.54], [1.32, 2.4, 7.26], [0.87, 5.12, 6.01], [8.05, 11.27, 2.43], [7.43, 7.77, 7.05], [4.25, 3.89, 6.23], [11.13, 6.48, 10.06], [8.08, 1.33, 4.58], [11.0, 8.89, 1.01], [4.24, 8.37, 11.05], [6.28, 10.77, 0.5], [9.79, 2.58, 2.07], [4.1, 6.18, 7.45], [10.36, 7.78, 4.13], [5.9, 3.98, 10.84], [1.41, 0.15, 9.0], [10.66, 2.17, 10.79], [2.5, 5.27, 2.74], [0.51, 10.14, 3.15], [1.65, 3.08, 1.92], [3.7, 6.03, 4.89], [1.41, 6.97, 8.14], [7.21, 6.24, 1.14], [5.41, 2.21, 4.49], [3.55, 11.13, 10.41], [8.51, 8.51, 2.09], [7.72, 5.6, 9.84], [4.37, 1.33, 6.9], [10.84, 8.94, 8.82], [7.74, 3.15, 9.04], [10.04, 6.82, 7.65], [8.78, 10.0, 4.59], [7.16, 3.15, 6.39], [5.95, 10.39, 8.95], [4.13, 2.36, 0.65], [0.28, 5.29, 1.07], [1.92, 7.62, 3.99]], "Si": [[7.44, 4.03, 10.31], [6.69, 7.36, 5.68], [5.21, 9.88, 5.04], [3.08, 6.62, 3.49], [7.71, 6.76, 10.99], [11.13, 2.22, 6.6], [11.19, 7.33, 8.67], [11.04, 4.56, 5.03], [9.43, 8.7, 0.79], [4.62, 5.45, 6.11], [0.95, 5.74, 10.93], [4.82, 2.79, 10.49], [4.26, 2.31, 5.66], [2.53, 10.33, 9.43], [2.67, 8.28, 0.08], [9.44, 2.45, 0.51], [0.86, 9.95, 1.55], [7.8, 11.19, 0.86], [1.08, 4.55, 2.27]]}}, "density": {"method": "The volume that VASP's r²SCAN+rVV10 gave after the learned potential's quench.", "known_error": "It was 4% from the measured density (root mean square) in 45 oxide glasses and dense films.", "g_per_cm3": 4.06}, "thermal_conductivity": {"method": "Calculated by the harmonic theory of Allen and Feldman, in r²SCAN+rVV10 without spin, by our plane-wave PAW DFT code. That relaxed the cell's atoms again at its volume, to 0.003 eV/Å, and found its force constants by perturbation theory, at 500 eV and Γ. They were interpolated to 4×4×4 wavevectors, with the long-ranged forces of the Born charges. A mode's diffusivity sums its couplings to the others by the heat flux, and we gave that sum's delta function a Gaussian's standard deviation of 1.2 meV, which is four spacings of the lower half of the modes. The modes have Bose–Einstein statistics, and the structure is frozen at every temperature. Anharmonicity, the long free paths of sound waves, any electrons' heat and a film's interfaces are left out.", "known_error": "It usually reads low, and it failed its check on films. For about 55 bulk oxide glasses at room temperature, it gave a median 0.8 of the measured value, and 0.65 to 1.1 for eight in ten. About a quarter of those were measured as diffusivities, which we multiplied by our own heat capacities. For 19 oxide and nitride films the median was 0.8 too, but that range was 0.5 to 1.6, and it predicted the changes between one laboratory's films no better than assuming none. In–Zn and In–Ga–Zn oxides read 0.45 to 0.75, and no oxide of Hf or Zr could be checked. Other temperatures are nearly unchecked, and the cold values can be much lower still, as Si₃N₄'s was at 100 K.", "at_300_k_w_per_m_k": 0.64, "along_x_y_and_z_at_300_k_w_per_m_k": [0.669, 0.683, 0.568], "by_temperature_w_per_m_k": {"100 K": 0.345, "150 K": 0.461, "200 K": 0.541, "250 K": 0.598, "300 K": 0.64, "400 K": 0.697, "500 K": 0.731, "600 K": 0.753}}, "dielectric_response": {"method": "Perturbation theory in r²SCAN+rVV10 by our DFT code, on a shifted 2×2×2 mesh, with the ions' part from the harmonic modes at Γ. One soft mode can dominate that part in a cell.", "known_error": "These weren't themselves checked against measurements. In 356 oxide cells both constants were a median 2% above those of a method in VASP, whose static constant erred by about 25% against measured oxides. That one was 1.6 to 1.8 times too high for five of nine films with much La or Zr, and only 0.4 to 0.6 of the four highest measured constants, those of Nb₂O₅, SrTa₂O₆, LaLuO₃ and a bismuth borate.", "electronic_dielectric_constant": 3.0, "static_dielectric_constant": 11.3, "mean_born_charges_e": {"Al": 2.67, "La": 3.96, "O": -1.94, "Si": 3.21}}, "run_times": ["r²SCAN+rVV10 relaxation, perturbation theory with a field and Allen–Feldman sums in our DFT code (102 atoms): 602 s on 16 vCPUs (AMD EPYC)."]}